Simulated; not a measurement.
{"material": "V₂Ga₅ on Ga₂AsP(001)", "family": "metallic compounds on III–V and II–VI semiconductors", "design": {"semiconductor": "Ga2AsP", "face": "(001)", "contact": "V2Ga5"}, "name": "V₂Ga₅ on Ga₂AsP(001)", "semiconductor": "Ga2AsP", "semiconductor_face": "(001)", "contact": "V2Ga5", "contact_structure": "relaxed from COD 9008112", "contact_space_group": "P4/mbm", "spin": "none, so any magnetic order is left out", "terminating_element": null, "segregated_element": null, "method": "Periodic cells of alternating semiconductor and contact, each with two interfaces and its own orientation of the contact, which takes the strain. The learned potential PET-MAD chose each cell's endings and arrangement. Our DFT code then relaxed all but the semiconductor's middle in r²SCAN (PAW, 480 eV). A barrier joins r²SCAN's Fermi level to the bulk's HSE06 band edges through the electrostatic potential in that middle, with spin–orbit coupling in the valence edge. It and the interface energy are means of the cell's two interfaces. The interface energy is against the bulk semiconductor and the strained contact, whose strain energy is the learned potential's, at the chemical potentials given, which are in the middle of any range that is left free, and against the pure element for any added atoms. That with no reservoir has each cell at the potentials that favour it least, of those that the two crystals allow with the difference between the two mixed elements held as given. A relaxation has settled once its forces are under 0.12 eV/Å and the next step promises under 0.03 eV, or once they are under 0.35 eV/Å and two steps have gained under 0.03 eV.", "check_against_measurements": {"summary": "This method failed its comparison with measurements on such contacts. Against 47 published barriers of cleanly laid contacts on III–V crystals, nearly all pure metals and two on an antimony-covered face, it was 0.30 eV off (root mean square), and 0.19 eV too low on average. The difference between two contacts on one crystal was 0.22 eV off, which is worse than the 0.17 eV of predicting none, though the difference between two semiconductors under one metal did beat that. These compounds, the ordered alloys and interface energies are unchecked. So these values are this method's, and aren't known to be a real contact's.", "properties": {}}, "notes": ["arsenic's chemical potential is against its layers as r²SCAN relaxed them, which lie much further apart than in grey arsenic", "every interface is clean and at 0 K; the search lets the outer 3 to 4 Å of each crystal mix, which for a reactive metal can take up most or all of the contact, as that may be only 11 Å thick", "the search is short and can miss the lowest arrangement, and the barriers have no image lowering or band bending", "the k-mesh is shifted to leave out the zone's centre, so states at a band's very edge aren't sampled; a negative barrier means that the Fermi level lies in the band, and its size is rough", "VASP supplied the band edges' small steps from the k-mesh to the true extrema, and the spin–orbit shift", "the two mixed elements' chemical potentials differ as the energies of formation of GaAs and GaP do, or as nearly as the contact allows", "Ga₂AsP is an ordered crystal, which stands for the alloy with equal parts"], "caution": "Some of these results are doubtful; see the notes after them.", "electron_barrier_eV": 1.01, "hole_barrier_eV": 0.8, "hse06_band_gap_eV": 1.81, "interface_energy_J_per_m2": 1.09, "interface_energy_with_no_reservoir_J_per_m2": 1.27, "values_are": "means over the cells", "cells_without_a_result": 0, "barrier_standard_error_eV": 0.1, "barrier_standard_error_is": "from the 0.14 eV by which such a contact's cells usually scatter", "chemical_potentials_against_the_elements_eV": {"Ga": -0.19, "As": -0.7, "P": -0.85, "V": -0.47}, "cells": [{"contact_face": "(110)", "contact_strains_percent": [-1.3, -6.4], "area_angstrom2": 92.7, "formula": "As30Ga130P31V32", "electron_barrier_eV": 1.04, "hole_barrier_eV": 0.77, "interface_energy_J_per_m2": 1.13, "rough_electron_barriers_at_the_semiconductors_upper_and_lower_faces_from_the_field_in_its_middle_eV": [0.96, 1.11], "k_mesh": [4, 2, 1], "largest_force_eV_per_angstrom": 0.078, "relaxation_settled": true, "thickest_mixed_layer_angstrom": 0.6, "contact_atoms": 108, "contact_atoms_over_3.6_angstrom_from_the_semiconductors": 78, "structure_from_the_learned_potential": {"lattice_angstrom": [[7.861, 0.0, 0.0], [0.0, 11.792, 0.0], [1.967, 4.158, 44.226]], "species": ["Ga", "Ga", "Ga", "V", "V", "V", "V", "Ga", "Ga", "V", "V", "Ga", "Ga", "Ga", "Ga", "Ga", "Ga", "P", "Ga", "Ga", "Ga", "V", "V", "Ga", "Ga", "P", "P", "P", "P", "P", "P", "Ga", "Ga", "Ga", "Ga", "Ga", "Ga", "As", "As", "As", "As", "As", "As", "Ga", "Ga", "Ga", "Ga", "Ga", "Ga", "P", "P", "P", "P", "P", "P", "Ga", "Ga", "Ga", "Ga", "Ga", "Ga", "As", "As", "As", "As", "As", "As", "Ga", "Ga", "Ga", "Ga", "Ga", "Ga", "P", "P", "P", "P", "P", "P", "Ga", "Ga", "Ga", "Ga", "Ga", "Ga", "As", "As", "As", "As", "As", "As", "Ga", "Ga", "Ga", "Ga", "Ga", "Ga", "P", "P", "P", "P", "P", "P", "Ga", "Ga", "Ga", "Ga", "Ga", "Ga", "As", "As", "As", "As", "As", "As", "Ga", "Ga", "Ga", "Ga", "Ga", "Ga", "P", "P", "P", "P", "P", "P", "Ga", "Ga", "Ga", "Ga", "Ga", "Ga", "As", "As", "As", "As", "As", "As", "Ga", "Ga", "Ga", "Ga", "V", "Ga", "Ga", "V", "V", "V", "V", "V", "Ga", "Ga", "Ga", "Ga", "Ga", "Ga", "Ga", "Ga", "Ga", "Ga", "Ga", "Ga", "V", "V", "V", "V", "V", "V", "Ga", "Ga", "Ga", "Ga", "Ga", "Ga", "Ga", "Ga", "Ga", "Ga", "Ga", "Ga", "V", "V", "V", "Ga", "Ga", "Ga", "V", "V", "V", "Ga", "Ga", "Ga", "Ga", "Ga", "Ga", "Ga", "Ga", "Ga", "Ga", "Ga", "Ga", "Ga", "Ga", "Ga", "V", "V", "V", "V", "V", "V", "Ga", "Ga", "Ga", "Ga", "Ga", "Ga", "Ga", "Ga", "Ga", "Ga", "Ga", "Ga"], "cartesian_positions_angstrom": [[0.006, 7.873, -16.655], [1.585, 1.995, -16.5], [6.274, 1.996, -16.504], [1.314, 10.054, -16.524], [6.556, 10.055, -16.525], [6.552, 5.709, -16.48], [1.319, 5.71, -16.481], [2.641, 7.876, -16.216], [5.23, 7.876, -16.217], [3.934, 5.657, -16.269], [3.934, 10.088, -16.243], [0.005, 0.083, -15.189], [0.008, 3.945, -15.113], [2.678, 0.193, -15.064], [5.19, 0.194, -15.066], [5.197, 3.765, -15.069], [2.674, 3.762, -15.068], [0.002, 9.288, -14.601], [0.002, 6.734, -14.416], [2.522, 6.053, -13.923], [5.349, 6.05, -13.921], [6.669, 1.979, -13.969], [1.2, 1.977, -13.964], [2.346, 9.698, -13.898], [5.516, 9.7, -13.898], [2.017, 3.884, -12.599], [5.842, 3.879, -12.602], [1.997, 0.064, -12.591], [5.867, 0.066, -12.594], [5.773, 7.848, -12.448], [2.093, 7.846, -12.447], [-0.002, 3.932, -11.28], [-0.0, 11.787, -11.257], [0.001, 7.85, -11.203], [3.933, 0.066, -11.198], [3.931, 3.857, -11.18], [3.933, 7.86, -10.985], [0.0, 1.97, -9.802], [0.0, 9.833, -9.783], [-0.001, 5.872, -9.78], [3.931, 9.893, -9.713], [3.931, 5.828, -9.707], [3.931, 1.957, -9.693], [1.94, 1.966, -8.308], [5.922, 1.965, -8.307], [1.955, 9.841, -8.304], [5.907, 9.84, -8.304], [1.955, 5.879, -8.302], [5.906, 5.879, -8.301], [5.908, 0.003, -6.952], [5.907, 3.924, -6.95], [5.9, 7.86, -6.967], [1.952, 11.796, -6.952], [1.954, 3.924, -6.95], [1.96, 7.86, -6.968], [0.0, 0.0, -5.61], [0.0, 3.931, -5.61], [0.0, 7.862, -5.61], [3.93, 11.792, -5.61], [3.93, 3.931, -5.61], [3.93, 7.862, -5.61], [0.0, 1.965, -4.171], [0.0, 5.896, -4.171], [0.0, 9.827, -4.171], [3.93, 1.965, -4.171], [3.93, 5.896, -4.171], [3.93, 9.827, -4.171], [5.896, 1.965, -2.731], [5.896, 5.896, -2.731], [5.896, 9.827, -2.731], [1.965, 1.965, -2.731], [1.965, 5.896, -2.731], [1.965, 9.827, -2.731], [5.896, 0.0, -1.39], [5.896, 3.931, -1.39], [5.896, 7.862, -1.39], [1.965, 11.792, -1.39], [1.965, 3.931, -1.39], [1.965, 7.862, -1.39], [0.0, 0.0, -0.048], [0.0, 3.931, -0.048], [0.0, 7.862, -0.048], [3.93, 11.792, -0.048], [3.93, 3.931, -0.048], [3.93, 7.862, -0.048], [0.0, 1.965, 1.39], [0.0, 5.896, 1.39], [0.0, 9.827, 1.39], [3.93, 1.965, 1.39], [3.93, 5.896, 1.39], [3.93, 9.827, 1.39], [5.896, 1.965, 2.83], [5.896, 5.896, 2.83], [5.896, 9.827, 2.83], [1.965, 1.965, 2.83], [1.965, 5.896, 2.83], [1.965, 9.827, 2.83], [5.896, 0.0, 4.172], [5.896, 3.931, 4.172], [5.896, 7.862, 4.172], [1.965, 11.792, 4.172], [1.965, 3.931, 4.172], [1.965, 7.862, 4.172], [0.0, 0.0, 5.513], [0.0, 3.931, 5.513], [0.0, 7.862, 5.513], [3.93, 11.792, 5.513], [3.93, 3.931, 5.513], [3.93, 7.862, 5.513], [0.016, 1.952, 6.949], [0.019, 5.903, 6.938], [0.012, 9.831, 6.979], [3.912, 1.952, 6.948], [3.911, 5.903, 6.938], [3.917, 9.831, 6.978], [5.896, 5.917, 8.32], [5.894, 1.952, 8.341], [5.895, 9.822, 8.399], [1.965, 5.921, 8.404], [1.965, 1.925, 8.416], [1.965, 9.859, 8.455], [5.894, 3.95, 9.616], [1.963, 3.913, 9.702], [5.894, 0.018, 9.718], [5.896, 7.821, 9.724], [1.965, 7.883, 9.804], [1.964, 0.014, 9.884], [3.971, 3.969, 10.976], [7.818, 3.966, 10.977], [3.968, 7.831, 11.13], [7.825, 7.831, 11.13], [4.018, 0.047, 11.17], [7.773, 0.043, 11.169], [4.153, 2.106, 12.605], [7.638, 2.102, 12.605], [0.075, 5.836, 12.616], [3.84, 5.838, 12.618], [7.527, 9.818, 12.651], [4.265, 9.82, 12.65], [1.969, 8.372, 13.266], [5.887, 4.717, 13.435], [1.959, 4.355, 13.471], [1.965, 0.209, 14.429], [5.891, 2.479, 14.655], [4.594, 0.223, 14.771], [7.199, 0.222, 14.771], [5.895, 9.81, 14.756], [0.694, 2.416, 14.846], [3.23, 2.415, 14.846], [0.664, 9.834, 14.913], [3.267, 9.834, 14.913], [7.209, 7.812, 15.805], [4.585, 7.815, 15.807], [7.229, 4.398, 15.893], [4.561, 4.397, 15.894], [1.967, 7.905, 16.046], [1.965, 4.286, 16.17], [1.967, 1.584, 16.963], [1.966, 10.664, 16.991], [4.604, 1.726, 17.004], [7.19, 1.726, 17.005], [7.189, 10.524, 17.034], [4.604, 10.526, 17.035], [5.896, 6.136, 17.249], [0.635, 6.136, 17.294], [3.295, 6.136, 17.293], [5.895, 0.251, 18.828], [3.27, 0.246, 18.848], [0.659, 0.246, 18.847], [7.199, 4.758, 18.984], [4.598, 4.758, 18.984], [1.968, 4.779, 19.022], [7.2, 7.545, 18.963], [4.593, 7.544, 18.964], [1.966, 7.516, 19.009], [7.21, 2.318, 19.725], [4.584, 2.318, 19.725], [1.966, 2.318, 19.716], [7.211, 9.977, 19.747], [4.589, 9.977, 19.748], [1.97, 9.972, 19.737], [5.897, 8.31, 21.266], [3.28, 8.307, 21.266], [0.652, 8.306, 21.266], [7.202, 0.264, 21.253], [4.588, 0.264, 21.253], [1.964, 0.259, 21.238], [5.897, 3.974, 21.266], [3.28, 3.977, 21.266], [0.652, 3.977, 21.266], [7.206, 6.144, 21.224], [4.592, 6.144, 21.225], [1.968, 6.145, 21.259], [7.203, 9.98, 22.786], [4.593, 9.98, 22.786], [1.968, 9.981, 22.746], [7.206, 2.316, 22.81], [4.592, 2.316, 22.81], [1.969, 2.311, 22.763], [7.213, 7.513, 23.501], [4.599, 7.514, 23.502], [1.976, 7.525, 23.508], [7.209, 4.785, 23.496], [4.597, 4.785, 23.497], [1.973, 4.774, 23.499], [5.898, 0.248, 23.695], [3.283, 0.246, 23.623], [0.652, 0.245, 23.623], [5.904, 6.143, 25.29], [3.293, 6.147, 25.273], [0.652, 6.147, 25.27], [7.213, 10.692, 25.562], [4.594, 10.69, 25.562], [1.973, 10.585, 25.414], [7.204, 1.597, 25.554], [4.597, 1.596, 25.555], [1.97, 1.657, 25.433], [7.181, 8.155, 26.281], [4.625, 8.153, 26.285], [1.972, 8.104, 26.303], [7.18, 4.14, 26.288], [4.634, 4.142, 26.293], [1.976, 4.169, 26.267]]}, "structure_relaxed_in_r2scan": {"lattice_angstrom": [[7.861, 0.0, 0.0], [0.0, 11.792, 0.0], [1.967, 4.223, 44.346]], "species": ["Ga", "Ga", "Ga", "V", "V", "V", "V", "Ga", "Ga", "V", "V", "Ga", "Ga", "Ga", "Ga", "Ga", "Ga", "P", "Ga", "Ga", "Ga", "V", "V", "Ga", "Ga", "P", "P", "P", "P", "P", "P", "Ga", "Ga", "Ga", "Ga", "Ga", "Ga", "As", "As", "As", "As", "As", "As", "Ga", "Ga", "Ga", "Ga", "Ga", "Ga", "P", "P", "P", "P", "P", "P", "Ga", "Ga", "Ga", "Ga", "Ga", "Ga", "As", "As", "As", "As", "As", "As", "Ga", "Ga", "Ga", "Ga", "Ga", "Ga", "P", "P", "P", "P", "P", "P", "Ga", "Ga", "Ga", "Ga", "Ga", "Ga", "As", "As", "As", "As", "As", "As", "Ga", "Ga", "Ga", "Ga", "Ga", "Ga", "P", "P", "P", "P", "P", "P", "Ga", "Ga", "Ga", "Ga", "Ga", "Ga", "As", "As", "As", "As", "As", "As", "Ga", "Ga", "Ga", "Ga", "Ga", "Ga", "P", "P", "P", "P", "P", "P", "Ga", "Ga", "Ga", "Ga", "Ga", "Ga", "As", "As", "As", "As", "As", "As", "Ga", "Ga", "Ga", "Ga", "V", "Ga", "Ga", "V", "V", "V", "V", "V", "Ga", "Ga", "Ga", "Ga", "Ga", "Ga", "Ga", "Ga", "Ga", "Ga", "Ga", "Ga", "V", "V", "V", "V", "V", "V", "Ga", "Ga", "Ga", "Ga", "Ga", "Ga", "Ga", "Ga", "Ga", "Ga", "Ga", "Ga", "V", "V", "V", "Ga", "Ga", "Ga", "V", "V", "V", "Ga", "Ga", "Ga", "Ga", "Ga", "Ga", "Ga", "Ga", "Ga", "Ga", "Ga", "Ga", "Ga", "Ga", "Ga", "V", "V", "V", "V", "V", "V", "Ga", "Ga", "Ga", "Ga", "Ga", "Ga", "Ga", "Ga", "Ga", "Ga", "Ga", "Ga"], "cartesian_positions_angstrom": [[0.001, 7.847, -16.674], [1.477, 1.977, -16.546], [6.382, 1.977, -16.546], [1.321, 10.052, -16.552], [6.541, 10.052, -16.552], [6.532, 5.661, -16.542], [1.33, 5.661, -16.542], [2.64, 7.85, -16.239], [5.221, 7.85, -16.239], [3.931, 5.62, -16.362], [3.931, 10.079, -16.296], [0.0, 0.036, -15.138], [0.0, 3.945, -15.104], [2.679, 0.181, -15.124], [5.183, 0.181, -15.124], [5.184, 3.753, -15.132], [2.678, 3.752, -15.132], [0.0, 9.226, -14.617], [0.0, 6.612, -14.481], [2.432, 6.028, -13.932], [5.43, 6.028, -13.931], [6.534, 1.967, -14.01], [1.328, 1.967, -14.009], [2.345, 9.707, -13.9], [5.516, 9.707, -13.9], [2.023, 3.875, -12.599], [5.838, 3.875, -12.599], [2.003, 0.058, -12.584], [5.858, 0.058, -12.584], [5.747, 7.854, -12.441], [2.114, 7.854, -12.441], [-0.0, 3.947, -11.281], [-0.0, 11.774, -11.254], [0.0, 7.863, -11.244], [3.93, 0.066, -11.196], [3.93, 3.859, -11.192], [3.93, 7.872, -10.971], [-0.0, 1.97, -9.8], [-0.0, 9.823, -9.775], [0.0, 5.894, -9.788], [3.93, 9.904, -9.697], [3.93, 5.827, -9.708], [3.93, 1.962, -9.693], [1.937, 1.966, -8.307], [5.924, 1.966, -8.307], [1.951, 9.841, -8.295], [5.909, 9.841, -8.295], [1.953, 5.882, -8.304], [5.908, 5.882, -8.304], [5.909, 0.007, -6.949], [5.907, 3.926, -6.951], [5.9, 7.86, -6.963], [1.953, 11.8, -6.949], [1.954, 3.926, -6.951], [1.961, 7.86, -6.963], [0.0, 0.0, -5.61], [0.0, 3.931, -5.61], [0.0, 7.862, -5.61], [3.93, 11.792, -5.61], [3.93, 3.931, -5.61], [3.93, 7.862, -5.61], [0.0, 1.965, -4.171], [0.0, 5.896, -4.171], [0.0, 9.827, -4.171], [3.93, 1.965, -4.171], [3.93, 5.896, -4.171], [3.93, 9.827, -4.171], [5.896, 1.965, -2.731], [5.896, 5.896, -2.731], [5.896, 9.827, -2.731], [1.965, 1.965, -2.731], [1.965, 5.896, -2.731], [1.965, 9.827, -2.731], [5.896, 0.0, -1.39], [5.896, 3.931, -1.39], [5.896, 7.862, -1.39], [1.965, 11.792, -1.39], [1.965, 3.931, -1.39], [1.965, 7.862, -1.39], [0.0, 0.0, -0.048], [0.0, 3.931, -0.048], [0.0, 7.862, -0.048], [3.93, 11.792, -0.048], [3.93, 3.931, -0.048], [3.93, 7.862, -0.048], [0.0, 1.965, 1.39], [0.0, 5.896, 1.39], [0.0, 9.827, 1.39], [3.93, 1.965, 1.39], [3.93, 5.896, 1.39], [3.93, 9.827, 1.39], [5.896, 1.965, 2.83], [5.896, 5.896, 2.83], [5.896, 9.827, 2.83], [1.965, 1.965, 2.83], [1.965, 5.896, 2.83], [1.965, 9.827, 2.83], [5.896, 0.0, 4.172], [5.896, 3.931, 4.172], [5.896, 7.862, 4.172], [1.965, 11.792, 4.172], [1.965, 3.931, 4.172], [1.965, 7.862, 4.172], [0.0, 0.0, 5.513], [0.0, 3.931, 5.513], [0.0, 7.862, 5.513], [3.93, 11.792, 5.513], [3.93, 3.931, 5.513], [3.93, 7.862, 5.513], [0.019, 1.955, 6.951], [0.023, 5.894, 6.931], [0.018, 9.828, 6.979], [3.912, 1.955, 6.951], [3.908, 5.894, 6.931], [3.913, 9.828, 6.979], [5.896, 5.877, 8.302], [5.896, 1.948, 8.347], [5.896, 9.825, 8.398], [1.966, 5.885, 8.4], [1.966, 1.913, 8.428], [1.966, 9.849, 8.474], [5.896, 3.936, 9.637], [1.966, 3.898, 9.726], [5.896, 0.019, 9.722], [5.896, 7.788, 9.675], [1.965, 7.835, 9.78], [1.966, 0.012, 9.895], [3.971, 3.95, 11.008], [7.821, 3.95, 11.007], [3.981, 7.751, 11.076], [7.81, 7.752, 11.076], [4.026, 0.032, 11.192], [7.767, 0.033, 11.192], [4.173, 2.084, 12.63], [7.62, 2.085, 12.631], [0.04, 5.831, 12.625], [3.891, 5.831, 12.625], [7.468, 9.736, 12.534], [4.326, 9.736, 12.534], [1.967, 9.472, 12.994], [5.896, 4.753, 13.562], [1.965, 4.523, 13.544], [1.967, 0.295, 14.565], [5.898, 2.553, 14.756], [4.608, 0.272, 14.695], [7.188, 0.272, 14.695], [5.898, 9.848, 14.73], [0.682, 2.507, 14.878], [3.253, 2.507, 14.878], [0.657, 9.91, 15.0], [3.278, 9.91, 14.999], [7.197, 7.903, 15.911], [4.598, 7.903, 15.912], [7.217, 4.387, 16.066], [4.579, 4.387, 16.067], [1.967, 7.925, 15.978], [1.968, 4.317, 16.252], [1.967, 1.659, 17.037], [1.967, 10.661, 17.086], [4.596, 1.692, 17.028], [7.2, 1.692, 17.028], [7.187, 10.617, 17.058], [4.609, 10.616, 17.058], [5.898, 6.183, 17.339], [0.653, 6.186, 17.361], [3.282, 6.186, 17.361], [5.898, 0.286, 18.882], [3.276, 0.3, 18.917], [0.659, 0.3, 18.916], [7.204, 4.797, 19.047], [4.592, 4.797, 19.047], [1.968, 4.812, 19.075], [7.204, 7.598, 19.018], [4.592, 7.598, 19.018], [1.968, 7.584, 19.043], [7.208, 2.355, 19.78], [4.588, 2.355, 19.78], [1.968, 2.355, 19.792], [7.211, 10.025, 19.796], [4.585, 10.025, 19.796], [1.967, 10.029, 19.805], [5.898, 8.382, 21.321], [3.282, 8.372, 21.33], [0.653, 8.372, 21.33], [7.206, 0.3, 21.329], [4.59, 0.299, 21.329], [1.968, 0.296, 21.325], [5.898, 3.996, 21.321], [3.282, 4.011, 21.333], [0.653, 4.011, 21.333], [7.208, 6.191, 21.288], [4.588, 6.191, 21.288], [1.968, 6.194, 21.315], [7.202, 10.021, 22.88], [4.594, 10.021, 22.88], [1.968, 10.02, 22.855], [7.205, 2.359, 22.881], [4.591, 2.359, 22.881], [1.968, 2.36, 22.853], [7.209, 7.564, 23.564], [4.587, 7.564, 23.564], [1.968, 7.571, 23.582], [7.207, 4.811, 23.564], [4.589, 4.811, 23.564], [1.968, 4.813, 23.574], [5.898, 0.301, 23.77], [3.286, 0.297, 23.714], [0.649, 0.297, 23.714], [5.898, 6.178, 25.294], [3.299, 6.183, 25.334], [0.637, 6.183, 25.334], [7.197, 10.728, 25.632], [4.599, 10.728, 25.632], [1.968, 10.635, 25.51], [7.196, 1.651, 25.634], [4.6, 1.652, 25.634], [1.968, 1.708, 25.528], [7.173, 8.18, 26.327], [4.623, 8.179, 26.328], [1.968, 8.159, 26.329], [7.169, 4.197, 26.351], [4.626, 4.197, 26.352], [1.968, 4.21, 26.329]]}}, {"contact_face": "(100)", "contact_strains_percent": [4.7, -6.4], "area_angstrom2": 46.3, "formula": "As14Ga53P15V12", "electron_barrier_eV": 0.97, "hole_barrier_eV": 0.83, "interface_energy_J_per_m2": 1.04, "rough_electron_barriers_at_the_semiconductors_upper_and_lower_faces_from_the_field_in_its_middle_eV": [1.1, 0.85], "k_mesh": [6, 4, 1], "largest_force_eV_per_angstrom": 0.061, "relaxation_settled": true, "thickest_mixed_layer_angstrom": 0.0, "contact_atoms": 38, "contact_atoms_over_3.6_angstrom_from_the_semiconductors": 23, "structure_from_the_learned_potential": {"lattice_angstrom": [[3.93, 3.931, 0.0], [-7.861, 3.931, 0.0], [2.715, -3.039, 38.324]], "species": ["Ga", "Ga", "Ga", "Ga", "V", "V", "Ga", "Ga", "Ga", "Ga", "V", "V", "P", "P", "P", "Ga", "Ga", "Ga", "As", "As", "As", "Ga", "Ga", "Ga", "P", "P", "P", "Ga", "Ga", "Ga", "As", "As", "As", "Ga", "Ga", "Ga", "P", "P", "P", "Ga", "Ga", "Ga", "As", "As", "As", "Ga", "Ga", "Ga", "P", "P", "P", "Ga", "Ga", "Ga", "As", "As", "As", "Ga", "Ga", "Ga", "P", "P", "P", "Ga", "Ga", "Ga", "As", "As", "Ga", "Ga", "V", "V", "Ga", "Ga", "Ga", "Ga", "V", "V", "Ga", "Ga", "Ga", "Ga", "Ga", "Ga", "V", "V", "Ga", "Ga", "Ga", "Ga", "V", "V", "Ga", "Ga"], "cartesian_positions_angstrom": [[-4.899, 2.978, -16.803], [-2.987, 4.983, -16.766], [-4.795, 6.828, -16.227], [-6.705, 4.745, -16.219], [-0.982, 4.841, -15.198], [-2.829, 2.968, -15.173], [1.479, 4.48, -14.623], [-0.398, 2.404, -14.603], [-5.224, 3.247, -14.222], [-3.335, 5.406, -14.165], [-5.843, 5.877, -14.004], [-7.81, 3.931, -13.897], [-1.978, 3.785, -12.91], [2.054, 3.621, -12.401], [-5.968, 4.351, -12.268], [-0.072, 3.917, -11.333], [-3.83, 3.938, -11.237], [3.903, 3.918, -10.961], [-0.009, 5.871, -9.843], [-0.039, 2.043, -9.728], [-3.885, 5.827, -9.684], [-2.002, 1.961, -8.315], [1.957, 1.966, -8.305], [-1.919, 5.894, -8.291], [-5.893, 3.931, -6.963], [1.964, 3.933, -6.967], [-1.967, 3.921, -6.961], [-3.93, 3.931, -5.61], [0.0, 0.0, -5.61], [0.0, 3.931, -5.61], [-3.93, 5.896, -4.171], [0.0, 1.965, -4.171], [0.0, 5.896, -4.171], [-5.896, 5.896, -2.731], [-1.965, 1.965, -2.731], [-1.965, 5.896, -2.731], [-5.896, 3.931, -1.39], [1.965, 3.931, -1.39], [-1.965, 3.931, -1.39], [-3.93, 3.931, -0.048], [0.0, 0.0, -0.048], [0.0, 3.931, -0.048], [-3.93, 5.896, 1.39], [0.0, 1.965, 1.39], [0.0, 5.896, 1.39], [-5.896, 5.896, 2.83], [-1.965, 1.965, 2.83], [-1.965, 5.896, 2.83], [-5.896, 3.931, 4.172], [1.965, 3.931, 4.172], [-1.965, 3.931, 4.172], [-3.93, 3.931, 5.513], [0.0, 0.0, 5.513], [0.0, 3.931, 5.513], [-3.936, 5.896, 6.96], [0.009, 1.96, 6.961], [-0.007, 5.899, 6.949], [-1.969, 1.993, 8.368], [-1.97, 5.886, 8.386], [-5.889, 5.864, 8.411], [1.945, 3.953, 9.696], [-1.962, 3.942, 9.747], [-5.835, 3.878, 9.786], [-0.009, 0.07, 10.975], [0.018, 4.08, 11.094], [-3.858, 3.832, 11.237], [-4.532, 5.988, 12.374], [-0.001, 1.961, 12.496], [-0.172, 5.72, 12.983], [-2.025, 3.452, 13.252], [3.761, 3.894, 14.168], [1.767, 1.901, 14.263], [-5.545, 3.336, 14.449], [-3.538, 5.3, 14.61], [1.31, 4.347, 14.806], [-0.622, 2.33, 15.223], [-1.158, 4.826, 15.455], [-3.146, 2.823, 15.514], [-4.978, 6.714, 16.509], [-6.927, 4.691, 16.544], [-3.183, 4.871, 17.12], [-5.166, 2.899, 17.074], [-1.41, 3.1, 17.625], [0.577, 5.034, 17.546], [-3.256, 6.914, 18.674], [-5.226, 4.93, 18.681], [2.1, 3.507, 18.96], [0.146, 1.543, 19.003], [-2.815, 4.497, 19.669], [-4.77, 2.523, 19.637], [-0.311, 3.962, 19.949], [-2.277, 1.983, 19.95], [-4.344, 6.024, 21.06], [-6.308, 4.063, 21.064]]}, "structure_relaxed_in_r2scan": {"lattice_angstrom": [[3.93, 3.931, 0.0], [-7.861, 3.931, 0.0], [2.75, -3.058, 38.303]], "species": ["Ga", "Ga", "Ga", "Ga", "V", "V", "Ga", "Ga", "Ga", "Ga", "V", "V", "P", "P", "P", "Ga", "Ga", "Ga", "As", "As", "As", "Ga", "Ga", "Ga", "P", "P", "P", "Ga", "Ga", "Ga", "As", "As", "As", "Ga", "Ga", "Ga", "P", "P", "P", "Ga", "Ga", "Ga", "As", "As", "As", "Ga", "Ga", "Ga", "P", "P", "P", "Ga", "Ga", "Ga", "As", "As", "As", "Ga", "Ga", "Ga", "P", "P", "P", "Ga", "Ga", "Ga", "As", "As", "Ga", "Ga", "V", "V", "Ga", "Ga", "Ga", "Ga", "V", "V", "Ga", "Ga", "Ga", "Ga", "Ga", "Ga", "V", "V", "Ga", "Ga", "Ga", "Ga", "V", "V", "Ga", "Ga"], "cartesian_positions_angstrom": [[-4.94, 3.017, -16.746], [-3.016, 5.023, -16.704], [-4.803, 6.857, -16.214], [-6.729, 4.768, -16.184], [-0.966, 4.849, -15.169], [-2.846, 2.957, -15.148], [1.497, 4.468, -14.661], [-0.411, 2.401, -14.545], [-5.203, 3.215, -14.154], [-3.316, 5.407, -14.094], [-5.832, 5.896, -13.968], [-7.815, 3.935, -13.864], [-1.994, 3.763, -12.882], [2.035, 3.674, -12.405], [-5.936, 4.338, -12.249], [-0.082, 3.93, -11.348], [-3.817, 3.92, -11.228], [3.909, 3.919, -10.982], [-0.011, 5.865, -9.813], [-0.031, 2.045, -9.734], [-3.891, 5.833, -9.684], [-1.994, 1.958, -8.311], [1.956, 1.966, -8.3], [-1.927, 5.9, -8.282], [-5.895, 3.934, -6.953], [1.967, 3.932, -6.959], [-1.967, 3.923, -6.955], [-3.93, 3.931, -5.61], [0.0, 0.0, -5.61], [0.0, 3.931, -5.61], [-3.93, 5.896, -4.171], [0.0, 1.965, -4.171], [0.0, 5.896, -4.171], [-5.896, 5.896, -2.731], [-1.965, 1.965, -2.731], [-1.965, 5.896, -2.731], [-5.896, 3.931, -1.39], [1.965, 3.931, -1.39], [-1.965, 3.931, -1.39], [-3.93, 3.931, -0.048], [0.0, 0.0, -0.048], [0.0, 3.931, -0.048], [-3.93, 5.896, 1.39], [0.0, 1.965, 1.39], [0.0, 5.896, 1.39], [-5.896, 5.896, 2.83], [-1.965, 1.965, 2.83], [-1.965, 5.896, 2.83], [-5.896, 3.931, 4.172], [1.965, 3.931, 4.172], [-1.965, 3.931, 4.172], [-3.93, 3.931, 5.513], [0.0, 0.0, 5.513], [0.0, 3.931, 5.513], [-3.93, 5.89, 6.95], [0.004, 1.963, 6.948], [-0.012, 5.899, 6.946], [-1.969, 2.006, 8.371], [-1.973, 5.863, 8.401], [-5.893, 5.862, 8.393], [1.941, 3.945, 9.661], [-1.964, 3.926, 9.776], [-5.842, 3.886, 9.75], [-0.015, 0.044, 10.931], [0.055, 4.068, 11.113], [-3.915, 3.807, 11.243], [-4.498, 5.99, 12.372], [-0.017, 1.918, 12.468], [-0.094, 5.737, 12.983], [-1.954, 3.46, 13.305], [3.783, 3.9, 14.181], [1.752, 1.873, 14.228], [-5.531, 3.313, 14.402], [-3.508, 5.285, 14.565], [1.339, 4.334, 14.803], [-0.6, 2.312, 15.263], [-1.127, 4.814, 15.473], [-3.13, 2.807, 15.517], [-4.967, 6.694, 16.488], [-6.937, 4.708, 16.556], [-3.19, 4.894, 17.103], [-5.187, 2.94, 17.043], [-1.416, 3.113, 17.633], [0.551, 5.069, 17.576], [-3.268, 6.949, 18.687], [-5.24, 4.975, 18.688], [2.095, 3.538, 18.988], [0.122, 1.575, 19.005], [-2.821, 4.516, 19.646], [-4.778, 2.554, 19.626], [-0.312, 4.007, 19.966], [-2.295, 2.014, 19.97], [-4.346, 6.04, 21.044], [-6.319, 4.087, 21.06]]}}], "notes_on_the_results": {"notes": ["the search could add or remove atoms at the chemical potentials given, as if from a reservoir, and the interface energy includes what that gained; had the two crystals been their only source, with pure elements left over or the alloy's proportions shifted, the same cells would give 1.27 J/m², or less if those elements reacted in turn", "along (001) this ordered alloy is a stack of pure planes, and the search tried only three of each face's four endings, so which parent compound's layer meets the contact, and a surplus of up to a plane, may come from that limit or from only a slight preference"]}, "run_times": ["structure search with the learned potential PET-MAD, 2 runs (94 to 223 atoms): 710 to 1,166 s each on 16 vCPUs (AMD EPYC).", "r²SCAN relaxation in our DFT code (223 atoms): 560 s on 60 vCPUs (AMD EPYC).", "r²SCAN single point in our DFT code (223 atoms): 1,385 s on 60 vCPUs (Intel Xeon).", "r²SCAN relaxation in our DFT code (94 atoms): 203 s on 16 vCPUs (AMD EPYC).", "r²SCAN single point in our DFT code (94 atoms): 315 s on 16 vCPUs (Intel Xeon)."]}